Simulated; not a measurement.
{"formula": "IrO2", "space_group": "P4_2/mnm", "property": "thermal expansion", "method": {"name": "the quasi-harmonic approximation to first order (Grüneisen's relation), by finite displacements in r²SCAN", "program": "The DFT code for the forces and stresses, with our own scripts for the phonons and their sums", "known_error": "In our test of r²SCAN on 24 metals, mostly elements, the mean coefficient near 300 K was typically 10% from the measured one, and nine in ten were within 27%, while along an axis r²SCAN and PBEsol differed by up to 7 × 10⁻⁶/K in seven metals, and by 17 in a layered one."}, "notes": ["The phonons are frozen waves at one special wavevector, in a supercell of 24 atoms, with the crystal pulled and pushed by up to 0.8%.", "The modes and the stiffness are kept as at 0 K, so above 300 K a real crystal's coefficient usually rises further than these do.", "The full quasi-harmonic approximation, which lets the crystal soften as it swells and here, as a simplification, takes each frequency as a straight line in the strain, is no surer than the first order.", "In our test, a finer set of wavevectors typically moved the Grüneisen parameter of a group of modes by under 0.1, but by up to 0.4, and its mean frequency by up to 6%.", "The listed modes are at the volume of 0 K, and their Grüneisen parameters are for pressure from all sides. A single mode's is less sure than a group's, above all at a low frequency.", "In a metal the axes are much less sure than their mean.", "Left out are defects, melting and other changes of phase, and any anharmonicity beyond the modes' shift with strain.", "A mean coefficient is over the directions, and at one temperature unless a range is named. The bulk moduli are Reuss's bound. Those at 0 and 300 K are the static lattice's at those temperatures' volumes, so they have only the softening that comes from swelling. The modes are grouped by frequency, and their Grüneisen parameters are weighted by heat capacity. Those, the thermal pressures and any compliances are at the volume of 0 K with zero-point motion, and the mean coefficient is the thermal pressure over three times the modulus there.", "Wavevectors q are in the reciprocal axes of the conventional cell.", "The values leave out spin–orbit coupling."], "values": {"mean_linear_expansion_at_300_K_1e-6_per_K": 3.3, "expansion_by_axis_at_300_K_1e-6_per_K": {"a": 4.0, "b": 4.0, "c": 2.0}, "thermal_pressure_by_axis_at_300_K_MPa_per_K": {"a": 2.8, "b": 2.8, "c": 3.0}, "compliances_at_0_K_per_TPa": {"S11 + S12": 2.11, "S13": -0.66, "S33": 1.94}, "mean_linear_expansion_by_temperature_1e-6_per_K": {"100 K": 0.9, "200 K": 2.2, "300 K": 3.3, "400 K": 4.1, "500 K": 4.6, "700 K": 5.1, "1000 K": 5.5, "1300 K": 5.7}, "mean_linear_expansion_from_300_to_1000_K_1e-6_per_K": 4.8, "fully_quasi_harmonic_expansion_at_300_K_1e-6_per_K": 3.4, "electrons_part_of_expansion_1e-6_per_K": 0.1, "mean_gruneisen_parameter_at_300_K": 1.04, "mean_frequency_by_third_of_the_modes_cm-1": {"lowest": 180, "middle": 427, "highest": 691}, "gruneisen_parameter_by_third_of_the_modes": {"lowest": 1.0, "middle": 0.5, "highest": 1.9}, "part_of_mean_expansion_by_third_of_the_modes_1e-6_per_K": {"lowest": 1.4, "middle": 0.6, "highest": 1.2}, "thermal_pressure_at_300_K_MPa_per_K": 2.8, "zero_point_swelling_percent_of_volume": 0.61, "volume_at_300_K_Å3_per_atom": 10.69, "density_at_300_K_g_per_cm3": 11.61, "static_bulk_modulus_GPa": 291, "bulk_modulus_at_0_K_GPa": 284, "bulk_modulus_at_300_K_GPa": 282, "heat_capacity_at_constant_pressure_at_300_K_J_per_K_mol_atoms": 17.7, "specific_heat_at_300_K_J_per_g_K": 0.237, "electrons_part_of_heat_capacity_J_per_K_mol_atoms": 0.3, "calculated_wavevectors": [{"at": "q = (1/4, 1/4, 1/4)", "modes_as_cm-1_and_gruneisen_parameter": [[107, 0.1], [144, 1.3], [180, 0.95], [207, 1.2], [214, 1.42], [230, 1.24], [299, -0.22], [337, 0.05], [368, 0.41], [381, 0.35], [565, 1.73], [611, 1.58], [618, 1.54], [667, 1.47], [684, 2.16], [692, 2.12], [738, 2.07], [749, 2.02]]}]}, "measured": ["Measured: density 11.7 g/cm³ (tetragonal, 298 K).", "Measured: density 11.66 g/cm³ (tetragonal).", "Measured: heat capacity 57.3 J/(mol K) (298 K).", "Measured: linear thermal expansion coefficient 1.7 10⁻⁶/K (along c, 300 K).", "Measured: linear thermal expansion coefficient 3.8 10⁻⁶/K (in the basal plane, 300 K).", "Measured: volume 10.68 Å³/atom (diffraction)."], "structure": {"cell": {"a": 4.487, "c": 3.162}, "sites": [["Ir", "2a", 0, 0, 0], ["O", "4f", 0.3087, 0.3087, 0]], "relaxed_in": "r²SCAN", "starting_structure": "a measured one from the Crystallography Open Database"}, "ground_state": {"method": "r²SCAN", "program": "dft", "energy_above_hull_meV_per_atom": 0, "magnetic_order": "none"}, "notes_on_the_results": {"notes": ["The wavevectors were chosen by the learned potentials PET-OMAD and PET-MAD, which give 3.0 and 3.9 × 10⁻⁶/K for the mean coefficient, on structures that the potentials relaxed and DFT didn't. In our tests such a set typically missed a denser one's mean coefficient by 1%, and one time in ten by 4%, and an axis by three times as much.", "Modes with a negative Grüneisen parameter cancel 1% of what the rest adds to the mean coefficient.", "In DFT the crystal has no imaginary mode at the wavevectors that were calculated for these numbers, near the volume that zero-point motion gives it. The electrons are smeared by 0.25 eV, which can hide an instability that comes from states near the Fermi level. The crystal is stable throughout the zone in the learned potentials PET-OMAD, PET-MAD and PET-OMat, on structures that the potentials relaxed and DFT didn't.", "A separate calculation of its harmonic spectrum, by frozen waves, found no imaginary mode at its own wavevectors."]}, "run_times": {"this_property": ["The learned potential PET-OMAD, relaxation, and quasi-harmonic phonons in supercells (6-atom unit cell): 36 s on 4 vCPUs (AMD EPYC).", "The learned potential PET-MAD, relaxation, and quasi-harmonic phonons in supercells (6-atom unit cell): 54 s on 4 vCPUs (AMD EPYC).", "The learned potential PET-OMat, relaxation, and quasi-harmonic phonons in supercells (6-atom unit cell): 38 s on 4 vCPUs (AMD EPYC).", "r²SCAN single point, 12 runs (6 atoms, 1,408 k-points): 10 to 12 s each on 4 vCPUs (AMD EPYC), summing to 2.1 min.", "r²SCAN single point, 24 runs (24 atoms, 108 k-points): 11 to 20 s each on 16 vCPUs (AMD EPYC), summing to 6.0 min.", "Together these used 1.9 vCPU-hours."]}}